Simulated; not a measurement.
{"formula": "HfVGe", "space_group": "P4/nmm", "property": "surface energy and work function", "of": {"face": "(1 0 1)", "terminations": ["Hf, with Hf at 0.74 Å beneath it as cut", "V, with 2 Ge at 0.82 Å beneath it as cut"]}, "method": {"name": "r²SCAN on a slab", "program": "dft", "known_error": "In our r²SCAN tests on four faces of Fe and Ni, work functions were 0.25 to 1.0 eV too low, and Fe's mean surface energy matched measurement; other magnets' are untested."}, "notes": ["The slab was started in the crystal's magnetic order, and no other was tried at the face.", "The surface stress is rough: in our test on one face of a metal, it went from 0.8 to 1.9 N/m with the mesh and the thickness.", "The moments are sizes, for each element's outermost atoms, however deep those lie. Each is within a sphere whose radius is about 0.4 of its atom's shortest bond, so a change in that bond at the face changes the value by that alone.", "The cut breaks 16.6 Hf–Ge (2.73 to 2.81 Å), 13.3 Hf–Hf (3.29 to 3.69 Å), 13.3 Hf–V (3.21 Å), 6.7 V–Ge (2.59 Å) and 6.7 V–V (2.61 Å) bonds per nm², for the two new faces together.", "The slab's two sides differ, so its energy and stress are their means, and any pair of numbers is in the order of the terminations.", "The slab is bare and stoichiometric. A learned potential (PET-OMat) chose its cut and starting positions, from which r²SCAN relaxed it, with its middle held. A reconstruction may have been missed, and no other thickness was tried.", "The values leave out spin–orbit coupling."], "caution": "The crystal's structure or ground state is in some doubt; see the notes after the results.", "structure": {"origin_choice": 2, "cell": {"a": 3.691, "c": 7.26}, "sites": [["Hf", "2c", 0.25, 0.25, 0.3622], ["V", "2a", 0.75, 0.25, 0], ["Ge", "2c", 0.25, 0.25, 0.7496]], "relaxed_in": "r²SCAN", "starting_structure": "a calculated one from the Open Quantum Materials Database", "slab": {"atoms": 48, "thickness_A": 13.2, "surface_cell": {"a": 3.69, "b": 16.29, "gamma": 90.0}}}, "values": {"mean_surface_energy_J_per_m2": 2.59, "work_function_eV": [3.8, 4.01], "mean_tensile_surface_stress_averaged_over_directions_N_per_m": 1.3, "outer_atoms_move_out_from_slab_middle_A": [{"Hf": -0.15}, {"V": -0.24}], "moment_within_spheres_of_topmost_atoms_μB": [{"V": 1.86}, {"V": 1.54}], "their_moment_within_spheres_in_the_crystal_μB": [{"V": 0.73}, {"V": 0.73}]}, "ground_state": {"method": "r²SCAN", "program": "dft", "energy_above_hull_meV_per_atom": 0, "magnetic_order": "antiferromagnetic", "kind_of_order_is_decided_in_this_method": false}, "notes_on_the_results": {"notes": ["Another cut of this face gives 2.65 J/m², as the mean of its two sides.", "The remaining notes are on the crystal's structure and ground state.", "The magnetic order is undecided, since the lowest states are too close to rank with confidence. Only some starts reach its moments, and DFT often gives such a metal moments that the real one lacks, so this one's may not be real."]}, "run_times": {"this_property": ["The learned potential PET-OMat, first guess at the structure, which DFT may not use (12 atoms): 6 s on 4 vCPUs (AMD EPYC).", "The learned potential PET-OMat, screening and relaxations of candidate slabs, 3 runs (at most 96 atoms): from 39 s (1 face) to 2.1 min (12 faces) on 16 vCPUs (AMD EPYC), summing to 4.0 min.", "r²SCAN relaxation in a fixed cell (12 atoms, 100 k-points, spin-polarised, cell with vacuum, 5 steps): 2.3 min on 4 vCPUs (Intel Xeon 6975P-C).", "r²SCAN relaxation in a fixed cell, 3 runs (30 k-points, spin-polarised, cell with vacuum): from 3.1 min (36 atoms, 6 steps) to 28 min (48 atoms, 8 steps) on 16 vCPUs (AMD EPYC), summing to 48 min.", "r²SCAN single point, 2 runs (12 atoms, spin-polarised): 79 s (1,125 k-points) and 2.6 min (225 k-points, cell with vacuum) on 4 vCPUs.", "r²SCAN single point, 3 runs (spin-polarised): from 78 s (12 atoms, 1,080 k-points) to 1.9 min (36 atoms, 60 k-points, cell with vacuum) on 16 vCPUs (AMD EPYC), summing to 5.0 min.", "r²SCAN single point, 2 runs (48 atoms, 60 k-points, spin-polarised, cell with vacuum): 4.5 to 7.7 min each on 32 vCPUs (AMD EPYC).", "Together these used 22 vCPU-hours.", "These runs were for 4 cuts of its faces together."]}}